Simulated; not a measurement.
{"formula": "Ca6FeN5", "space_group": "P6_3/mcm", "property": "a calculation that gave no result", "of": {"calculation": "the phonons' Boltzmann equation", "settings": {"functional": "r2SCAN", "temperature": 300, "grain": 100}}, "method": {"name": "the phonons' Boltzmann equation, for the crystal as relaxed in r²SCAN", "program": "dft"}, "notes": ["The remaining notes are on the crystal's structure and ground state.", "r²SCAN can choose the wrong magnetic order, or give one to a crystal that really has none."], "caution": "The crystal's structure or ground state is in some doubt; see the notes after the results.", "structure": {"cell": {"a": 6.211, "c": 12.182}, "sites": [["Ca", "12k", 0.3994, 0, 0.1207], ["Fe", "2a", 0, 0, 0.25], ["N", "4d", "1/3", "2/3", 0], ["N", "6g", 0.7122, 0, 0.25]], "relaxed_in": "r²SCAN", "starting_structure": "a calculated one from the Materials Project"}, "ground_state": {"method": "r²SCAN", "program": "dft", "energy_above_hull_meV_per_atom": 0, "magnetic_order": "antiferromagnetic"}, "notes_on_the_results": {"notes": ["The conductivity isn't settled, since the calculation of too many of the displaced supercells failed.", "The remaining notes are on the crystal's structure and ground state.", "A distortion to a lower symmetry shifts atoms by up to 0.10 Å, which is averaged out in the structure that is given.", "Without a U, the gap in r²SCAN of a compound with moments on an open d shell can be several times too narrow."]}, "run_times": {"this_calculation": ["Drawing of randomly displaced supercells: 4 s on 4 vCPUs (AMD EPYC).", "r²SCAN single point, 10 runs (spin-polarised): from 19 min (288 atoms, 2×2×2 k-mesh) to 79 min (480 atoms, 4 k-points) on 32 vCPUs, summing to 6.2 h.", "r²SCAN single point, out of memory, 6 runs (480 atoms, spin-polarised): from 11 s to 14 s (both of those: 2×2×2 k-mesh) on 16 vCPUs (AMD EPYC), summing to 75 s.", "Together these used 198 vCPU-hours."]}}